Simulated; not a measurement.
{"formula": "Pd2AuBi", "space_group": "Fm-3m", "property": "Mössbauer parameters", "of": {"nucleus": "197Au"}, "method": {"name": "r²SCAN", "program": "dft", "known_error": "In our tests on ten salts, and no alloy, its splittings missed the measured ones by 0.4 mm/s on average, and by as much where they were small."}, "notes": ["The parameters are for atoms at rest. They are calculated with harder PAW data than usual. Velocities are for the γ ray of 77.3 keV.", "The values leave out spin–orbit coupling."], "values": {"sites": {"Au": {"isomer_shift_mm_per_s": null, "quadrupole_splitting_mm_per_s": 0}}}, "structure": {"cell": {"a": 6.631}, "sites": [["Pd", "8c", 0.25, 0.25, 0.25], ["Au", "4a", 0, 0, 0], ["Bi", "4b", 0.5, 0.5, 0.5]], "relaxed_in": "r²SCAN", "starting_structure": "a calculated one from the Materials Project"}, "ground_state": {"method": "r²SCAN", "program": "dft", "energy_above_hull_meV_per_atom": 25, "magnetic_order": "none"}, "notes_on_the_results": {"notes": ["At Au the isomer shift comes out as +0.40 mm/s.", "By Löwdin's projections, Au's d orbitals hold 9.76 electrons. These counts move charge from anions to cations, so they compare only between sites with like neighbours, and to about 0.03 electron.", "The isomer shift is against a source in Pt, from the density at the nucleus by a straight line that is fitted to the measured shifts of 12 sites. It misses those by nearly a fifth of their range, so the shift isn't given as a value."]}, "run_times": {"this_property": ["r²SCAN single point with electric field gradients, 2 runs (4 atoms, 800 eV cutoff): 20 s (5,488 k-points) and 43 s (24×24×24 k-mesh) on 4 vCPUs (AMD EPYC).", "r²SCAN single point (4 atoms, 14×14×14 k-mesh): 10 s on 4 vCPUs (AMD EPYC).", "Together these used 4.9 vCPU-minutes."]}}